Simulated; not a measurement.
{"formula": "CaRh4Bi12", "space_group": "Im-3", "property": "relaxed structure and formation energy", "method": {"name": "r²SCAN+rVV10", "program": "dft"}, "notes": ["A learned potential took the relaxation's first steps, and DFT finished it. No distortion of lower symmetry was looked for, except any that an order of spins or orbitals brings, so the crystal may be unstable against one.", "The hull is built from a list of measured and predicted phases of these elements, in the same method. Most of those were relaxed by a learned potential and then loosely by DFT, which in a few left the potential's cell as it was.", "In our tests the cohesive energies of 22 transition metals missed by 0.4 eV per atom on average, and a compound carries its elements' errors in proportion.", "Without spin–orbit coupling, which lowers free atoms of Tl, Pb, Bi and Po, the cohesive energy is too high.", "The states at the Fermi level are averaged over about 0.1 eV.", "The formation energy is relative to fcc Ca, fcc Rh and rhombohedral Bi.", "Our list of phases has no other structure of this formula, so none was compared."], "values": {"formation_energy_eV_per_atom": -0.265, "energy_above_hull_meV_per_atom": 12, "cohesive_energy_eV_per_atom": 3.56, "band_gap_eV": 0.0, "states_at_fermi_level_per_eV_per_atom": 0.4, "unenhanced_sommerfeld_coefficient_mJ_per_K2_per_mol_of_atoms": 0.95, "density_g_per_cm3": 10.7, "volume_Å3_per_atom": 27.01, "magnetic_order": "none", "formation_energy_with_spin_orbit_eV_per_atom": -0.208, "band_gap_with_spin_orbit_eV": 0.0, "states_at_fermi_level_with_spin_orbit_per_eV_per_atom": 0.38, "dimensions_of_bonding": 3, "is_polar": false, "nearest_neighbours_Å": {"Rh–Bi": 2.72, "Ca–Bi": 3.6}, "neighbours": {"Ca": "12 Bi at 3.60 Å [distorted icosahedron]", "Rh": "6 Bi at 2.72 Å [octahedron, angles 86 to 94°]", "Bi": "2 Rh at 2.72 Å (127° apart), 2 Bi at 3.08 and 3.22 Å and 1 Ca at 3.60 Å"}, "lowest_mixture_of_other_formulas": [{"formula": "RhBi2", "space_group": "P2_1/c", "share_of_atoms": 0.706, "formation_energy_eV_per_atom": -0.232, "structure_is_from": "the Materials Project"}, {"formula": "CaBi2", "space_group": "Cmcm", "share_of_atoms": 0.176, "formation_energy_eV_per_atom": -0.641, "structure_is_from": "the Materials Project"}, {"formula": "Bi", "share_of_atoms": 0.118}], "energy_above_that_mixture_meV_per_atom": 12}, "structure": {"cell": {"a": 9.72}, "sites": [["Ca", "2a", 0, 0, 0], ["Rh", "8c", 0.25, 0.25, 0.25], ["Bi", "24g", 0, 0.1585, 0.3346]], "relaxed_in": "r²SCAN+rVV10", "before_relaxation": {"source": "a calculated one from the Alexandria database", "space_group": "Im-3", "cell": {"a": 9.842}, "sites": [["Ca", "2a", 0, 0, 0], ["Rh", "8c", 0.25, 0.25, 0.25], ["Bi", "24g", 0, 0.159, 0.3344]]}}, "notes_on_the_results": {"notes": ["The values with spin–orbit coupling rest on a further run, with no atom moved. All the others leave it out. In our tests on four compounds of Pb, formation energies lay 0.12 eV per atom below measured enthalpies on average without the coupling, and 0.03 below with it. The coupling's change in the states at the Fermi level is only rough, above all near a band's edge, since its tetrahedra aren't corrected for the bands' curvature.", "The relaxed crystal is itself among the listed phases, one from Alexandria.", "No lower state came from starting with parallel or opposed spins."], "on_the_method": {"known_error": "On compounds with a large volume per atom in our tests, it missed measured formation enthalpies by 0.06 eV per atom and volumes by 1.7% on average. Its competing phases and elements may have used any of our builds. Put on one zero, their energies agreed within 0.13 meV per atom in nine of ten, but about one magnetic run in fifty ended in another state."}}, "run_times": {"relaxation_and_ground_state": ["The learned potential PET-MAD, first guess at the structure, which DFT may not use (17 atoms): 14 s on 4 vCPUs (AMD EPYC).", "r²SCAN+rVV10 single point, 3 runs (17 atoms): from 15 s (108 k-points, light settings) to 17 s (3×3×3 k-mesh, spin-polarised) on 4 vCPUs (AMD EPYC), summing to 48 s.", "r²SCAN+rVV10 single point, 6 runs: from 6 s (17 atoms, 6×6×6 k-mesh) to 24 s (17 atoms, 5×5×5 k-mesh, spin-polarised, light settings) on 16 vCPUs (AMD EPYC), summing to 84 s.", "r²SCAN+rVV10 relaxation (17 atoms, 5×5×5 k-mesh, 5 steps): 14 s on 16 vCPUs (AMD EPYC).", "r²SCAN+rVV10 single point with band energies (17 atoms, 5×5×5 k-mesh, bands at 35 k-points): 14 s on 16 vCPUs (AMD EPYC).", "r²SCAN+rVV10 single point with density of states (17 atoms, 4×4×4 k-mesh, 8×8×8 k-mesh for the density of states): 14 s on 16 vCPUs (AMD EPYC).", "r²SCAN+rVV10+SOC single point with density of states (17 atoms, 4×4×4 k-mesh, 8×8×8 k-mesh for the density of states): 43 s on 16 vCPUs (AMD EPYC).", "Together these used 49 vCPU-minutes."]}}